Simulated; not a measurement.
{"formula": "Zr2N2Se", "space_group": "P6_3/mmc", "property": "point defect", "of": {"defect": "Dy on Zr's site"}, "method": {"name": "r²SCAN supercell at one k-point, searched from several starting structures in PBEsol, corrected for its size, and set against HSE06's band edges, with the 4f electrons of Dy held in the core, as many as Dy³⁺ has", "program": "VASP 6.6.1, with our DFT code for the band edges and the permittivity, and pydefect 0.10.1 for the correction", "known_error": "This sort of defect wasn't checked systematically, but donors' levels deeper than 0.1 eV were 0.4 eV from measured ones on average, and anion vacancies' 0.6 eV; any level at which the 4f shell of Dy gains or loses an electron is missing, and so is any charge that needs one; formation energies were 0.5 eV off for Schottky and Frenkel pairs, nearly all in halides, and a like calculation of neutral oxygen vacancies was 0.8 eV off."}, "notes": ["Charges from +1 to −1 were calculated, in a supercell of 70 atoms whose images lie 9.7 Å apart. There, at one mean-value k-point, away from Γ, VASP relaxed nine defect structures with PBEsol, and then, with r²SCAN, the best at each charge that the defect held. A relaxation stops, often at its first step in the second functional, once it is predicted to gain under 4 meV more in the first or 8 meV in the second, and that gain is counted. One that runs out of steps may have up to 50 meV left. The size correction (after Kumagai and Oba) uses a static permittivity of 21 to 28 by axis.", "The 4f electrons of Dy are held in the core, so any band edge, level or trapping that they would bring is left out.", "N₂ is taken as no richer than at 1000 K and 1 bar, and all else is at 0 K.", "Only the nearest neighbours are listed, so longer bonds may be left out."], "caution": "Some of these results are doubtful; see the notes after them.", "values": {"host_band_gap_eV": 1.16, "stable_charges": [0, -1], "transition_levels": [{"charges": "0/-1", "above_valence_band_eV": 0.01, "below_conduction_band_eV": 1.14, "kind": "shallow acceptor"}], "formation_energy_with_fermi_level_at_valence_band_top_eV": {"0": 1.22, "-1": 1.24}, "formation_energy_with_fermi_level_in_mid_gap_eV": 0.66, "growth_for_these_energies": {"favours_the_defect": "most", "chemical_potentials_from_elements_at_0_K_eV": {"Dy": -3.23, "Zr": -2.94}, "in_equilibrium_with": ["N₂ gas at 1000 K and 1 bar", "solid Dy₂Se₃ (structure by analogy)", "solid DyZr₄N₆ from Alexandria"]}}, "structure": {"cell": {"a": 3.653, "c": 13.259}, "sites": [["Zr", "4f", "1/3", "2/3", 0.0982], ["N", "4f", "1/3", "2/3", 0.5658], ["Se", "2b", 0, 0, 0.25]], "relaxed_in": "r²SCAN", "starting_structure": "a calculated one from the Materials Project"}, "ground_state": {"method": "r²SCAN", "program": "our DFT code", "energy_above_hull_meV_per_atom": 0, "magnetic_order": "none"}, "notes_on_the_results": {"notes": ["Aligned by the mean electrostatic potential, HSE06's valence-band top lies 0.34 eV below r²SCAN's, and its conduction-band bottom 0.15 eV above r²SCAN's, whose gap is 0.67 eV with the supercell's settings. Unless it is said below, a deep level stays put while those edges move, so its depth changes by that edge's shift.", "The level (0/−1) is shallow: no deeper state of its hole was found by a search that began in PBEsol, and a hydrogen-like model with a calculated band mass of 0.47 free-electron masses binds it by roughly 0.012 eV.", "At a charge of −1, it has 4 N at 2.29 to 2.33 Å and 3 Se at 2.90 Å, where Zr had 4 N at 2.16 Å and 3 Se at 2.92 Å.", "With the Fermi level at the valence-band top, the formation energy is 2.97 eV at a charge of +1. By these runs that charge is never stable, and in a larger cell the defect may not keep it.", "The remaining notes are on the crystal's structure and ground state.", "Learned potentials relaxed some other structures of this formula and put them higher, and DFT didn't calculate them, so one may still be lower.", "At its size, the gap in r²SCAN is typically 20 to 40% too narrow, by our tests, and can be under half the real one."]}, "run_times": {"this_property": ["Our DFT code, r²SCAN single point (10 atoms, 98 k-points): 6 s on 4 vCPUs (Intel Xeon Platinum 8488C).", "Our DFT code, HSE06 single point with band energies (10 atoms, 128 k-points, bands at 1 k-point): 42 s on 16 vCPUs (Intel Xeon).", "Our DFT code, r²SCAN single point with band energies (10 atoms, 192 k-points, bands at 4 k-points): 6 s on 4 vCPUs (Intel Xeon).", "Our DFT code, r²SCAN DFPT Γ-point phonons, permittivity and Born charges with their ground state (10 atoms, 128 k-points, further k-points of its own for the field's response): 19 s on 16 vCPUs (AMD EPYC).", "pydefect, finite-size charge corrections, 9 runs: 2 to 3 s each on 4 vCPUs (AMD EPYC), summing to 25 s.", "Its runs, timed or not, include those on the perfect crystal, and any on an element, but not those behind its hull of competing phases."]}}